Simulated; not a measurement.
{"reaction": "WCl5(OH) → WCl5 + OH", "what": "Loss of OH from pentachloro(hydroxo)tungsten as a radical, in the gas", "ligands": {"OH": "hydroxo"}, "about": "Each species is calculated as one uncharged molecule in vacuum, in its lowest form found, whatever its form in a real solid, liquid or vapour. Molecules are chosen to fill series, and some have never been made.", "series": ["Loss of X from WCl5X as a radical, in the gas", "Loss of OH from W(OH)Z5 as a radical, in the gas", "Loss of OH from W(OH)ₙCl₆₋ₙ as a radical, in the gas"], "method": {"program": "The DFT code, in Gaussian basis sets, with all electrons and scalar relativity (X2C).", "structures": "Shapes, conformers and spins were searched with the learned potential OrbMol-v2. The lowest few of each spin were then relaxed in PBE0-D3(BJ), which also gave the harmonic vibrations. That used x2c-TZVPPall on C and H, and the energies' basis on other atoms.", "energies": "Single points on those structures, each with a search for lower electronic states, in x2c-TZVPPall (quadruple zeta from K on) with added diffuse functions, and with no counterpoise correction. Open shells are unrestricted, and so is a singlet where that lowers it. Each species has the spin that is lowest in ωB97M-V, which is the main method. ωB97M(2) is a double hybrid. Its second-order term can fail badly for a partly filled d shell, above all in the first row.", "CCSD(T)": "On restricted Hartree–Fock orbitals, in x2c-TZVPPall, plus MP2's change on going to x2c-QZVPPall with added diffuse functions. Hf to Hg instead have cc-pwCVTZ-PP and cc-pwCVQZ-PP, with core potentials. The valence is correlated, with any shells just under it, and the rest is frozen. It isn't extrapolated to a complete basis.", "thermal_terms": "An ideal gas at 1 bar, of rigid rotors with PBE0-D3(BJ)'s unscaled harmonic vibrations. The entropy of modes under about 100 cm⁻¹ is damped by Grimme's formula. Only one conformer counts, so entropies and free energies of floppy molecules are rough. All the methods share these terms, and the spin–orbit shift.", "charges_and_bond_orders": "Intrinsic charges and spin populations come from the DFT code's own form of intrinsic atomic orbitals, and bond orders are Wiberg–Mayer indices in similar orbitals.", "spin_orbit_coupling": "Its shift is that of self-consistent two-component PBE0, in a triple-zeta basis with spin–orbit core potentials on heavy atoms. A light degenerate radical has its first-order lowering instead, and a free F, Cl or Br atom has its hydride's shift plus that lowering (an atom's from the DFT code's built-in PBE atom)."}, "check_against_measurements": "This reaction counts as unchecked, as the check had too few cases like it. On 30 measured transition metals' bond enthalpies (nearly all to F, Cl or methyl, and none of them to Zr or Hf), ωB97M-V is off by a mean of 18 kJ/mol (4.8%), and passes the marks that were set beforehand.", "check_of_the_search": "Of 139 random reactions that were searched again, with 2.5 times the effort and other random starts, 0 of 263 species and 2 of 32 saddles came out over 4 kJ/mol lower. The largest fall in a barrier was 41 kJ/mol (13%). The reaction enthalpies moved by a mean of 0.1 kJ/mol (0.04%). That leaves out 1 whose repeat hadn't ended.", "doubts": ["WCl5 has a degenerate ground state, whose spin–orbit lowering (about 13 kJ/mol to first order) is treated only roughly, and may be missed in part or wholly. Every method shares that error."], "products_less_reactants": {"enthalpy_at_298_K_kJ_per_mol": {"ωB97M-V": 260.3, "PBE0-D3(BJ)": 274.0, "r²SCAN-D4": 301.6, "ωB97M(2)": 282.7, "CCSD(T)": 276.9}, "agreement": "The 5 values agree on its sign. They span 41 kJ/mol, or 16% of ωB97M-V's.", "its_parts_kJ_per_mol": {"ωB97M-V electronic energy": 279.0, "spin–orbit shift": -10.4, "PBE0-D3(BJ) zero-point energy": -13.4, "heating to 298 K": 5.0}, "PBE0-D3(BJ)_entropy_at_298_K_J_per_mol_K": 151, "ωB97M-V_Gibbs_energy_at_1_bar_kJ_per_mol": {"298 K": 215, "500 K": 185, "700 K": 156}, "D3(BJ)_dispersion's_part_of_PBE0's_value_kJ_per_mol": 8.2}, "the_broken_bond_in_PBE0-D3(BJ)": {"ligand": "OH", "distances_Å": {"W–O": 1.848}, "bond_order": 1.06, "relaxed_force_constant_N_per_m": 384, "ligand's_intrinsic_charge_e": -0.2, "ligand's_Bader_charge_e": -0.43, "electronic_energy_to_part_the_unrelaxed_fragments_kJ_per_mol": 394, "their_relaxation_afterwards_kJ_per_mol": {"the rest": -101, "the ligand": 0}}, "ceilings_on_the_rate": {"method": "A rough ceiling, as no path was searched: the equilibrium constant, times the rate at which the two products would rejoin if every collision of hard spheres 5 Å across did so, and at most kT/h. A barrier to rejoining, a change of spin or the need to line up makes the real rate lower, perhaps by powers of ten. It's the forward rate alone, in the high-pressure limit, so a small molecule at a reactor's pressure can be far slower, and a surface far faster. The rates aren't checked against measurements, and an error of 10 kJ/mol changes one 8-fold at 300 °C. The methods share their entropies, whose error can be tenfold too, and isn't in the spread.", "200 °C": {"log10_of_the_rate_per_s": {"ωB97M-V": -10.9, "PBE0-D3(BJ)": -12.4, "r²SCAN-D4": -15.5, "ωB97M(2)": -13.4, "CCSD(T)": -12.8}, "spread_across_methods_in_powers_of_ten": 4.6, "in_ωB97M-V": {"set_by": "the products' parting", "ΔH_kJ_per_mol": 260, "log10_of_the_prefactor_of_exp(−ΔH/RT)_per_s": 17.7}}, "300 °C": {"log10_of_the_rate_per_s": {"ωB97M-V": -6.0, "PBE0-D3(BJ)": -7.2, "r²SCAN-D4": -9.7, "ωB97M(2)": -8.0, "CCSD(T)": -7.5}, "spread_across_methods_in_powers_of_ten": 3.8, "in_ωB97M-V": {"set_by": "the products' parting", "ΔH_kJ_per_mol": 259, "log10_of_the_prefactor_of_exp(−ΔH/RT)_per_s": 17.6}}, "400 °C": {"log10_of_the_rate_per_s": {"ωB97M-V": -2.5, "PBE0-D3(BJ)": -3.6, "r²SCAN-D4": -5.7, "ωB97M(2)": -4.3, "CCSD(T)": -3.8}, "spread_across_methods_in_powers_of_ten": 3.2, "in_ωB97M-V": {"set_by": "the products' parting", "ΔH_kJ_per_mol": 258, "log10_of_the_prefactor_of_exp(−ΔH/RT)_per_s": 17.5}}}, "species": [{"species": "WCl5(OH)", "name": "pentachloro(hydroxo)tungsten", "formula": "HCl5OW", "spin": "singlet", "starts_relaxed": {"by the learned potential": 24, "by DFT, until clearly higher": 4}, "in_PBE0-D3(BJ)": {"bonds_to_the_centre": [{"ligand": "Cl", "count": 3, "distances_Å": {"W–Cl": 2.293}, "bond_order": 0.9, "relaxed_force_constant_N_per_m": 207, "ligand's_intrinsic_charge_e": -0.26}, {"ligand": "Cl", "count": 1, "distances_Å": {"W–Cl": 2.271}, "bond_order": 0.95, "relaxed_force_constant_N_per_m": 236, "ligand's_intrinsic_charge_e": -0.22}, {"ligand": "Cl", "count": 1, "distances_Å": {"W–Cl": 2.328}, "bond_order": 0.83, "relaxed_force_constant_N_per_m": 173, "ligand's_intrinsic_charge_e": -0.31}, {"ligand": "OH", "count": 1, "distances_Å": {"W–O": 1.848}, "bond_order": 1.06, "relaxed_force_constant_N_per_m": 384, "ligand's_intrinsic_charge_e": -0.2}], "angles_degrees": {"Cl–W–Cl": [87, 88, 89, 91, 97, 175, 176], "Cl–W–O": [84, 92, 93, 171]}, "centre's_charge_e": {"intrinsic": 1.5, "Bader": 2.75}, "dipole_moment_D": 1.9, "highest_filled_level_eV": -8.92, "orbital_gap_eV": 3.94, "zero_point_energy_kJ_per_mol": 52.9, "entropy_at_298_K_J_per_mol_K": 439, "strongest_harmonic_infrared_bands_[cm⁻¹,km/mol]": [[374, 132], [395, 226], [407, 43], [583, 316], [3874, 256]], "atoms_Å": "W 0.000 0.000 0.000; Cl 1.477 -1.576 -0.768; Cl -1.413 -1.680 0.583; Cl 1.187 0.050 1.951; Cl 1.378 1.728 -0.730; Cl -1.464 1.492 0.943; O -0.777 0.185 -1.666; H -0.557 0.794 -2.376"}}, {"species": "WCl5", "name": "tungsten pentachloride", "formula": "Cl5W", "spin": "doublet", "⟨S²⟩_in_ωB97M-V": 0.755, "starts_relaxed": {"by the learned potential": 16, "by DFT, until clearly higher": 6}, "in_PBE0-D3(BJ)": {"bonds_to_the_centre": [{"ligand": "Cl", "count": 2, "distances_Å": {"W–Cl": 2.3}, "bond_order": 0.88, "relaxed_force_constant_N_per_m": 226, "ligand's_intrinsic_charge_e": -0.32}, {"ligand": "Cl", "count": 2, "distances_Å": {"W–Cl": 2.233}, "bond_order": 1.04, "relaxed_force_constant_N_per_m": 250, "ligand's_intrinsic_charge_e": -0.21}, {"ligand": "Cl", "count": 1, "distances_Å": {"W–Cl": 2.219}, "bond_order": 1.07, "relaxed_force_constant_N_per_m": 264, "ligand's_intrinsic_charge_e": -0.18}], "angles_degrees": {"Cl–W–Cl": [89, 91, 116, 122, 177]}, "centre's_charge_e": {"intrinsic": 1.24, "Bader": 2.3}, "centre's_intrinsic_spin_population": 0.86, "dipole_moment_D": 0.67, "highest_filled_level_eV": -6.97, "orbital_gap_eV": 2.32, "zero_point_energy_kJ_per_mol": 17.0, "entropy_at_298_K_J_per_mol_K": 407, "strongest_harmonic_infrared_bands_[cm⁻¹,km/mol]": [[120, 22], [369, 156], [397, 149], [417, 9], [426, 81]], "atoms_Å": "W 0.000 0.000 0.000; Cl 0.737 0.326 -2.154; Cl -2.106 0.159 -0.725; Cl -0.787 -0.233 2.148; Cl 1.057 -1.947 0.122; Cl 0.979 1.917 0.596"}}, {"species": "OH", "name": "hydroxyl radical", "formula": "HO", "smiles": "[OH]", "spin": "doublet", "⟨S²⟩_in_ωB97M-V": 0.753}], "run_times": ["search over shapes, conformers and spins, with the learned potential OrbMol-v2, 3 runs (2 to 8 atoms): 14 to 38 s each on 4 vCPUs (AMD EPYC, Intel Xeon).", "PBE0-D3(BJ) relaxations and vibrations, in the DFT code (8 atoms): 789 s on 8 vCPUs (AMD EPYC).", "single points in four functionals, with PBE0's charges and bond orders, in the DFT code (8 atoms): 120 s on 8 vCPUs (AMD EPYC).", "PBE0-D3(BJ) relaxations and vibrations, in the DFT code, 2 runs (2 to 6 atoms): 5 to 1,772 s each on 4 vCPUs (AMD EPYC).", "single points in four functionals, with PBE0's charges and bond orders, in the DFT code, 2 runs (2 to 6 atoms): 8 to 186 s each on 4 vCPUs (AMD EPYC).", "PBE0 single points without and with spin–orbit coupling, in the DFT code, 3 runs (2 to 8 atoms): 4 to 89 s each on 4 vCPUs (AMD EPYC).", "CCSD(T) in a triple-zeta basis, and MP2 in a quadruple-zeta one, in the DFT code, 2 runs (6 to 8 atoms): 189 to 639 s each on 16 vCPUs (AMD EPYC).", "CCSD(T) in a triple-zeta basis, and MP2 in a quadruple-zeta one, in the DFT code (2 atoms): 3 s on 4 vCPUs (AMD EPYC).", "PBE0-D3(BJ) single points of the two unrelaxed fragments, in the DFT code (6 atoms): 50 s on 4 vCPUs (AMD EPYC)."]}